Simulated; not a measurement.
{"formula": "HfCrSi2", "space_group": "Pbam", "property": "relaxed structure and formation energy", "method": {"name": "r²SCAN", "program": "dft", "known_error": "On magnetic metals in our tests, it missed measured formation enthalpies by 0.08 eV per atom and volumes by 2% on average. Its competing phases and elements may have used any of our builds. Put on one zero, their energies agreed within 0.13 meV per atom in nine of ten, but about one magnetic run in fifty ended in another state."}, "notes": ["A learned potential took the relaxation's first steps, and DFT finished it. No distortion of lower symmetry was looked for, except any that an order of spins or orbitals brings, so the crystal may be unstable against one.", "The values with spin–orbit coupling rest on a further run, with no atom moved and the spins started along c. All the others leave it out.", "The hull is built from a list of measured and predicted phases of these elements, in the same method. Most of those were relaxed by a learned potential and then loosely by DFT, which in a few left the potential's cell as it was.", "In our tests the cohesive energies of 22 transition metals missed by 0.4 eV per atom on average, and a compound carries its elements' errors in proportion.", "The states at the Fermi level are averaged over about 0.1 eV.", "A label such as Hf1 counts that element's sites, in the structure's order.", "The formation energy is relative to hcp Hf, antiferromagnetic bcc Cr and diamond Si.", "Our list of phases has no other structure of this formula, so none was compared.", "r²SCAN puts the magnetic metals Cr, Fe and Co too low in energy beside many of their compounds, so one that has been made can seem unstable, most of all where that element is among its competing phases. In our tests, the formation energies of CoSb, Co₂P, Zr₂Co, HfCo₂, FeGe, FeSi and Cr₃Si lay about 0.1 to 0.2 eV per atom above measured ones, but those of Pt's alloys with Cr or Fe (CrPt₃, FePt, FePt₃ and Fe₃Pt) lay about as far below.", "r²SCAN can give a metal moments that are too large, or that the real one lacks, and can choose the wrong order."], "structure": {"cell": {"a": 9.027, "b": 9.683, "c": 7.957}, "sites": [["Hf", "4g", 0.1684, 0.1786, 0], ["Hf", "8i", 0.1719, 0.4529, 0.2459], ["Cr", "4e", 0, 0, 0.2445], ["Cr", "8i", 0.0801, 0.7503, 0.2486], ["Si", "4g", 0.0387, 0.6202, 0], ["Si", "4g", 0.1286, 0.893, 0], ["Si", "4h", 0.0374, 0.6249, 0.5], ["Si", "4h", 0.1145, 0.8948, 0.5], ["Si", "8i", 0.1705, 0.182, 0.3507]], "relaxed_in": "r²SCAN", "before_relaxation": {"source": "a calculated one from the Materials Project", "space_group": "Pbam", "cell": {"a": 9.055, "b": 9.725, "c": 7.996}, "sites": [["Hf", "4g", 0.1691, 0.1797, 0], ["Hf", "8i", 0.1718, 0.452, 0.2463], ["Cr", "4e", 0, 0, 0.2445], ["Cr", "8i", 0.0794, 0.752, 0.2486], ["Si", "4g", 0.0394, 0.6196, 0], ["Si", "4g", 0.1266, 0.896, 0], ["Si", "4h", 0.0396, 0.6235, 0.5], ["Si", "4h", 0.1136, 0.902, 0.5], ["Si", "8i", 0.1711, 0.1811, 0.3511]]}}, "values": {"formation_energy_eV_per_atom": -0.536, "energy_above_hull_meV_per_atom": 20, "cohesive_energy_eV_per_atom": 5.33, "band_gap_eV": 0.0, "states_at_fermi_level_per_eV_per_atom": 0.41, "unenhanced_sommerfeld_coefficient_mJ_per_K2_per_mol_of_atoms": 0.98, "density_g_per_cm3": 8.21, "volume_Å3_per_atom": 14.49, "magnetic_order": "ferrimagnetic", "kind_of_order_is_decided_in_this_method": true, "net_moment_μB_per_formula_unit": 0.19, "formation_energy_with_spin_orbit_eV_per_atom": -0.537, "band_gap_with_spin_orbit_eV": 0.0, "states_at_fermi_level_with_spin_orbit_per_eV_per_atom": 0.42, "dimensions_of_bonding": 3, "is_polar": false, "nearest_neighbours_Å": {"Cr–Si": 2.37, "Si–Si": 2.38, "Hf–Si": 2.7}, "neighbours": {"Hf1": "7 Si (2 at 2.70, 2 at 2.77 and 3 at 2.79 Å), 6 Cr (2 at 3.01, 2 at 3.07 and 2 at 3.09 Å) and 4 Hf (2 at 3.27 and 2 at 3.30 Å)", "Hf2": "8 Si at 2.72 to 2.89 Å, 4 Cr (1 at 2.98, 2 at 3.00 and 1 at 3.01 Å) and 3 Hf (1 at 3.23, 1 at 3.27 and 1 at 3.30 Å)", "Cr1": "6 Si (4 at 2.49 and 2 at 2.50 Å), 2 Cr at 2.52 Å and 4 Hf (2 at 3.00 and 2 at 3.01 Å) [distorted icosahedron]", "Cr2": "6 Si at 2.37 to 2.49 Å, 1 Cr at 2.52 Å and 5 Hf at 2.98 to 3.09 Å [distorted icosahedron]", "Si1": "2 Cr at 2.37 Å, 2 Si at 2.43 and 2.76 Å and 6 Hf (2 at 2.70, 2 at 2.81 and 2 at 2.82 Å)", "Si2": "4 Cr (2 at 2.45 and 2 at 2.49 Å), 5 Hf (2 at 2.72, 2 at 2.77 and 1 at 2.79 Å) and 1 Si at 2.76 Å", "Si3": "2 Cr at 2.37 Å, 2 Si at 2.51 and 2.71 Å and 4 Hf (2 at 2.87 and 2 at 2.89 Å)", "Si4": "4 Cr (2 at 2.46 and 2 at 2.50 Å), 4 Si (1 at 2.71, 1 at 2.90 and 2 at 2.93 Å) and 2 Hf at 2.85 Å", "Si5": "4 Si (1 at 2.38 and 3 at 2.90 to 2.94 Å), 3 Cr (1 at 2.48 and 2 at 2.49 Å) and 3 Hf (1 at 2.75, 1 at 2.76 and 1 at 2.79 Å)"}, "lowest_mixture_of_other_formulas": [{"formula": "Hf2Cr4Si5", "space_group": "Ibam", "share_of_atoms": 0.55, "formation_energy_eV_per_atom": -0.472, "structure_is_from": "the Materials Project"}, {"formula": "HfSi", "space_group": "Pnma", "share_of_atoms": 0.3, "formation_energy_eV_per_atom": -0.857, "structure_is_from": "the Materials Project"}, {"formula": "CrSi2", "space_group": "I4/mmm", "share_of_atoms": 0.15, "formation_energy_eV_per_atom": -0.267, "structure_is_from": "the Materials Project"}], "energy_above_that_mixture_meV_per_atom": 20}, "notes_on_the_results": {"notes": ["The CrSi₂ in the mixture lies 21 meV per atom below a measured form, which is in space group P6_422 (COD 1532201).", "The relaxed crystal is itself among the listed phases, one from the Materials Project, and the Materials Project or the COD lists a sample in its space group."]}, "run_times": {"relaxation_and_ground_state": ["The learned potential PET-OMat, first guess at the structure, which DFT may not use (48 atoms): 8 s on 4 vCPUs (AMD EPYC).", "r²SCAN single point, 75 runs: from 27 s (48 atoms, 72 k-points, light settings) to 9.8 min (48 atoms, 72 k-points, spin-polarised, light settings) on 16 vCPUs, summing to 3.3 h.", "r²SCAN relaxation, 9 runs: from 47 s (48 atoms, 54 k-points, 6 steps) to 18 min (96 atoms, 36 k-points, spin-polarised, 7 steps) on 16 vCPUs (AMD EPYC), summing to 58 min.", "r²SCAN single point, with its SCF unconverged (48 atoms, 72 k-points, spin-polarised, light settings): 26 min on 16 vCPUs (Intel Xeon).", "r²SCAN single point (48 atoms, 72 k-points, spin-polarised, light settings): 10 min on 32 vCPUs (AMD EPYC).", "r²SCAN single point, 2 runs (48 atoms, 72 k-points, spin-polarised, light settings): 8.0 to 18 min each on 16 vCPUs (AMD EPYC).", "r²SCAN single point with band energies (48 atoms, 128 k-points, bands at 93 k-points, spin-polarised): 2.9 min on 16 vCPUs (AMD EPYC).", "r²SCAN single point with density of states (48 atoms, 36 k-points, 288-point k-mesh for the density of states, spin-polarised): 1.7 min on 16 vCPUs (AMD EPYC).", "r²SCAN+SOC single point with density of states (48 atoms, 36 k-points, 288-point k-mesh for the density of states): 6.5 min on 16 vCPUs (AMD EPYC).", "Together these used 91 vCPU-hours."]}}